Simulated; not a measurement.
{"molecule": "Sc(OH)2", "what": "The cross section and rate for the ionisation of dihydroxoscandium by electrons, with its polarisability, in the gas", "formula": "H2O2Sc", "ligands": {"OH": "hydroxo"}, "about": "Each species is calculated as one molecule in vacuum, in its lowest form found. Molecules are chosen to fill series, and some have never been made.", "series": ["The ions of M(OH)2, in the gas", "The ions of ScX2, in the gas", "The ions of Sc(OH)ₙ, in the gas"], "method": {"structure": "The lowest form found of the neutral, a doublet, from starts that the learned potential OrbMol-v2 proposed. It was relaxed in ωB97X-D3(BJ), in PySCF.", "cross_section": "The binary-encounter-Bethe (BEB) model of Kim and Rudd (Phys. Rev. A 50, 3954), a formula with no fitted constant, on the binding and kinetic energies of Hartree–Fock orbitals from PySCF 2.15.1. Those are in def2-TZVP. The level with the largest share (94%) of the orbital that ωB97X-D3(BJ)'s ion lacks is moved to ωB97M-V's vertical ionisation energy, as is any that lies above that, and the others keep Hartree–Fock's energies, which are often too deep. The rates depend strongly on those levels, so they're rougher than the peak. It's the total over all the ions that a collision gives, but leaves out excitation followed by autoionisation. Orbitals of like energies are listed together. Atoms beyond Ne have that basis uncontracted, and SBKJC core potentials, after Huo and Kim (Chem. Phys. Lett. 319, 576). Ionisation from those cores is left out.", "on_G₀W₀'s_levels": "The same sum, on ωB97X-D3(BJ)'s orbitals in that basis, with their binding energies from PySCF's G₀W₀ (density-fitted, by analytic continuation), and with no level moved. Each estimates a band of the photoelectron spectrum, without spin–orbit coupling, though beyond about 20 eV a real band often breaks up into satellites. Levels that DFT puts deeper than 40 eV only keep DFT's energies, and are marked so. A level's make-up is Löwdin's, in the free atoms' orbitals. Each spin has levels of its own, which only roughly stand for the ion's multiplets.", "dipole_and_polarisability": "ωB97M-V without its VV10 term, in PySCF, with all electrons in x2c-TZVPPall and diffuse functions. The polarisability is the electronic part alone, from the dipole in small static fields."}, "checks_against_measurements": ["On 1 measured peak cross section of a transition metal's compound, BEB on Hartree–Fock's levels is off by 0.30 Å² (2.0%), but that is too few to judge. BEB on G₀W₀'s levels is off by 9.7%.", "The rates, and the cross sections away from the peak, aren't checked.", "On 23 measured first photoelectron bands of transition metals' compounds (mostly closed shells), G₀W₀ is off by a mean of 0.25 eV (2.6%) and at most 0.7 eV, which passes the limit of 5% that was set beforehand. Their deeper levels aren't checked.", "On 16 measured polarisabilities (of hydrides, halides, three metallocenes and OsO4), ωB97M-V is off by a mean of 0.31 Å³ (3.6%), which passes the limit of 6% that was set beforehand, as do its trends. It had no case like this one, so this counts as unchecked."], "vertical_ionisation_energy_eV": {"ωB97M-V": 6.07, "PBE0-D3(BJ)": 6.13, "r²SCAN-D4": 6.02, "B2GP-PLYP-D3(BJ)": 6.13, "CCSD(T)": 6.15}, "Hartree–Fock_orbitals_[binding_eV,kinetic_eV,electrons]": [[6.3, 18.1, 1, "moved to the ionisation energy"], [13.0, 56.6, 5], [13.3, 56.5, 3], [17.3, 58.6, 2], [18.3, 54.0, 2], [34.3, 74.9, 4], [44.4, 57.0, 5], [45.3, 56.1, 1], [72.1, 32.6, 2], [558.4, 794.4, 4]], "BEB_cross_section_Å²": {"8 eV": 0.604, "10 eV": 1.14, "12 eV": 1.54, "15 eV": 2.33, "20 eV": 3.76, "30 eV": 5.68, "50 eV": 7.18, "70 eV": 7.58, "100 eV": 7.48, "200 eV": 6.15, "500 eV": 3.75, "1000 eV": 2.32}, "its_peak": {"eV": 78, "Å²": 7.61}, "BEB_rate_coefficient_for_Maxwellian_electrons_m³_per_s": {"kT = 2 eV": {"value": 1.3e-15, "with_the_methods'_highest_and_lowest_ionisation_energies": [1.2e-15, 1.4e-15]}, "kT = 3 eV": {"value": 5.1e-15, "with_the_methods'_highest_and_lowest_ionisation_energies": [4.9e-15, 5.2e-15]}, "kT = 5 eV": {"value": 1.9e-14, "with_the_methods'_highest_and_lowest_ionisation_energies": [1.8e-14, 1.9e-14]}, "kT = 10 eV": {"value": 6.6e-14, "with_the_methods'_highest_and_lowest_ionisation_energies": [6.5e-14, 6.7e-14]}}, "on_G₀W₀'s_levels": {"G₀W₀_levels_[binding_eV,kinetic_eV,electrons,make-up]": [[6.0, 28.2, 1, "61% Sc 4s, 28% Sc 3d"], [11.4, 58.0, 6, "92% O 2p"], [11.6, 57.4, 2, "86% O 2p"], [15.6, 61.5, 2, "71% O 2p"], [16.5, 56.2, 2, "70% O 2p"], [29.4, 75.4, 4, "73% O 2s"], [38.6, 55.7, 3, "95% Sc 3p"], [39.1, 56.5, 3, "99% Sc 3p"], [61.5, 32.2, 2, "98% Sc 3s", "DFT's"], [522.0, 793.8, 4, "100% O 1s", "DFT's"]], "BEB_cross_section_Å²": {"8 eV": 0.479, "10 eV": 0.903, "12 eV": 1.36, "15 eV": 2.52, "20 eV": 4.24, "30 eV": 6.4, "50 eV": 8.23, "70 eV": 8.72, "100 eV": 8.61, "200 eV": 7.07, "500 eV": 4.3, "1000 eV": 2.64}, "its_peak": {"eV": 78, "Å²": 8.75}, "BEB_rate_coefficient_for_Maxwellian_electrons_m³_per_s": {"kT = 2 eV": 1.1e-15, "kT = 3 eV": 4.8e-15, "kT = 5 eV": 1.9e-14, "kT = 10 eV": 7.3e-14}, "agreement": "Its first level, at 6.02 eV, is 1% below ωB97M-V's vertical ionisation energy. Its peak is 15% above that on Hartree–Fock's levels, and its rate at kT = 3 eV is 6% below theirs."}, "in_ωB97M-V": {"dipole_moment_D": 0.29, "mean_polarisability_Å³": 14.0}, "atoms_in_ωB97X-D3(BJ)_Å": "Sc 0.000 0.000 0.000; O 1.560 -0.393 0.940; H 2.173 -0.681 1.611; O -1.798 -0.221 0.436; H -2.608 -0.437 0.889", "run_times": ["ωB97X-D3(BJ) relaxations of a neutral species, with its vibrations, and its single points in four functionals and with spin–orbit coupling, and its ions at that structure, its Hartree–Fock orbitals and its dipole in small fields, in PySCF (5 atoms): 293 s on 4 vCPUs (AMD EPYC).", "ωB97X-D3(BJ) single points of a neutral and its cation, with the neutral's Hartree–Fock orbitals and G0W0 levels, in PySCF (5 atoms): 28 s on 4 vCPUs (AMD EPYC)."]}